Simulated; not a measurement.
{"formula": "Zr4InC2", "space_group": "R-3m", "property": "Bader charges", "method": {"name": "r²SCAN, with Bader's analysis of the density", "program": "our DFT code", "known_error": "In our tests on over 100 crystals, our DFT code's and VASP's mean charges of an element differed by 0.01 e in the median, and by about 0.3 e at most, in perchlorates, where our DFT code's match a calculation with all the electrons."}, "notes": ["Sites are numbered by element in the order of the structure's list, and are given only where an element's atoms differ by 0.05 e or more.", "A Bader charge is not an oxidation state: in a salt it's usually smaller, and in an alloy it also counts how the atoms share the space.", "Our own script averages the atoms' charges, and gives any maximum of the density on a bond between two like atoms of a non-metal or metalloid to those atoms.", "Electrons between the atoms, as in an electride, count as an atom's unless the density has a maximum there."], "values": {"mean_charges_e": {"Zr": 1.35, "In": -0.96, "C": -2.21}, "charges_of_unlike_sites_e": {"Zr1": 1.08, "Zr2": 1.62}, "mean_basin_volumes_Å3": {"Zr": 16.7, "In": 29.3, "C": 14.8}}, "structure": {"cell": {"a": 3.345, "c": 38.879}, "sites": [["Zr", "6c", 0, 0, 0.1298], ["Zr", "6c", 0, 0, 0.2682], ["In", "3a", 0, 0, 0], ["C", "6c", 0, 0, 0.4299]], "relaxed_in": "r²SCAN", "starting_structure": "a calculated one from the Alexandria database"}, "ground_state": {"method": "r²SCAN", "program": "our DFT code", "energy_above_hull_meV_per_atom": 37, "magnetic_order": "none"}, "run_times": {"this_property": ["Our DFT code, r²SCAN single point with Bader charges (7 atoms, 675 k-points): 18 s on 4 vCPUs (AMD EPYC)."]}}